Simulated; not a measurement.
{"formula": "AgCuGa2O4", "space_group": "P-6m2", "property": "vacancy", "of": {"defect": "Ga vacancy", "charge": 0}, "method": {"name": "r²SCAN supercell, relaxed in a fixed cell", "program": "dft", "known_error": "In 25 pure metals the vacancy's energy was 0.3 eV from the measured one on average and up to 1.1 eV off, and five vacancies other than O's in compounds with a gap were 0.2 to 1.1 eV too low; no alloy or metallic compound was checked, and of magnetic compounds only two oxides, whose O vacancies were 0.3 and 0.9 eV too high."}, "notes": ["Only the neutral defect was calculated, though in a crystal with a gap a charged one may cost less.", "The remaining notes are on the crystal's structure and ground state.", "r²SCAN binds monovalent Cu in oxides too weakly against divalent Cu and the metal, by about 0.1 eV for each Cu atom in our test against measurement. So it makes Cu₂O unstable against CuO and Cu, though the real one is stable.", "r²SCAN puts Cu's and Ag's filled d levels too high, so such a compound's gap is typically 0.8 to 1.5 eV too narrow, and can close."], "structure": {"cell": {"a": 2.976, "c": 11.924}, "sites": [["Ag", "1a", 0, 0, 0], ["Cu", "1d", "1/3", "2/3", 0.5], ["Ga", "2i", "2/3", "1/3", 0.2605], ["O", "2g", 0, 0, 0.1763], ["O", "2h", "1/3", "2/3", 0.3449]], "relaxed_in": "r²SCAN", "starting_structure": "a calculated one from the Open Quantum Materials Database"}, "values": {"formation_energy_with_its_atom_put_in_its_element_eV": null, "element_as": null, "change_of_net_moment_muB": null}, "ground_state": {"method": "r²SCAN", "program": "dft", "energy_above_hull_meV_per_atom": 31, "magnetic_order": "none"}, "notes_on_the_results": {"notes": ["Its energy isn't settled. The electrons or holes that it frees crowd the bands of so small a supercell, which can make its energy far too high. In a supercell of 96 atoms that repeats every 10.3 Å, the calculation gave 5.44 eV for the vacancy, against α-Ga (space group Cmce). That is after 1.33 eV was taken off, by an estimate, for electrons or holes that crowd the bands. A lone vacancy's energy in this crystal may be very different, so nothing here counts as a value. A learned potential (PET-OMat) gave DFT its first guess. Five further starting structures for DFT had a new bond between two of the vacancy's anions, or one anion moved into the empty site. Those gave no clearly lower form."]}, "run_times": {"this_property": ["The learned potential PET-OMat, relaxations of a supercell with a vacancy (95 atoms, 1 defect position): 52 s on 16 vCPUs (AMD EPYC).", "r²SCAN relaxation in a fixed cell, 13 runs (18 k-points): from 67 s (96 atoms, 6 steps) to 5.3 min (95 atoms, 15 steps) on 16 vCPUs (AMD EPYC), summing to 32 min.", "r²SCAN single point, 14 runs (95 atoms): from 43 s (18 k-points) to 3.3 min (18 k-points, spin-polarised) on 16 vCPUs (AMD EPYC), summing to 26 min.", "r²SCAN single point, 2 runs (8 atoms): 10 s (216 k-points) and 15 s (768 k-points) on 4 vCPUs (AMD EPYC).", "Together these used 16 vCPU-hours.", "Its runs, timed or not, include those on the perfect crystal, but not any shared ones behind its element's energy."]}}